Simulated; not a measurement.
{"formula": "Cr2IrAl2B2", "space_group": "Cmmm", "property": "magnetocrystalline anisotropy and orbital moments", "method": {"name": "r²SCAN with spin–orbit coupling, in the projected form, by second variation, summed by tetrahedra", "program": "dft", "known_error": "On 20 ferromagnetic metals in our tests, given their measured structures and orders, it had the measured easy direction for 16 and the anisotropy constant within a factor of two for 10, but another order can reverse its sign. r²SCAN has no unique form for spins that can tilt. On 60 random magnets with small cells, in the DFT code but with smearing, older PAW data and coarser k-meshes, the spin–orbit part in its multicollinear form, which we trust less, differed from the projected form's by a median of 21%, and had the other sign for 6. In the projected form, second variation came within 10% of self-consistent runs for 56 of the 58 of those that had both."}, "notes": ["With so heavy an element, second variation can be a third off a self-consistent result.", "The anisotropy is for 0 K, and includes the dipolar energy. We haven't tested the orbital moments against measurements.", "The remaining notes are on the crystal's structure and ground state.", "r²SCAN puts the magnetic metals Cr, Fe and Co too low in energy beside many of their compounds, so one that has been made can seem unstable, most of all where that element is among its competing phases."], "caution": "Some of these results are doubtful; see the notes after them.", "structure": {"cell": {"a": 2.935, "b": 16.908, "c": 2.955}, "sites": [["Cr", "4i", 0, 0.1841, 0], ["Ir", "2a", 0, 0, 0], ["Al", "4j", 0, 0.4113, 0.5], ["B", "4j", 0, 0.2789, 0.5]], "relaxed_in": "r²SCAN", "starting_structure": "a calculated one, made by putting other elements into a structure from the Materials Project or the Crystallography Open Database and relaxing it with the learned potential PET-OMat"}, "values": {"anisotropy_constant_MJ_per_m3": 0.24, "anisotropy_energy_meV_per_magnetic_atom": 0.054, "easy_axis": "b", "hard_axis": "a", "direction_is_clear_of_the_k_point_error": false, "spin_magnetisation_T": 0.13, "orbital_moments_μB": {"spins along b": {"Cr": 0.002, "Ir": 0.001}, "spins along c": {"Cr": 0.006, "Ir": 0.002}}}, "ground_state": {"method": "r²SCAN", "program": "dft", "energy_above_hull_meV_per_atom": 24, "magnetic_order": "ferromagnetic", "kind_of_order_is_decided_in_this_method": false}, "notes_on_the_results": {"notes": ["Spin–orbit coupling is added to the collinear state by second variation. In r²SCAN the spin moments within atomic spheres are Cr 0.43, Ir −0.03 μB.", "The easiest direction comes out as b. Spins along c cost 0.054 meV per magnetic atom more, and along a, the hardest, 0.094. The barrier between the first two is K = 0.236 MJ/m³, to within about 0.198 from the k-points and how they are summed. K is too near its error, so which direction is easier isn't settled.", "In meV per magnetic atom, the energy along c less that along b is made of +0.060 from spin–orbit coupling in second variation with smearing, −0.006 from removing the smearing and −0.001 from the dipolar fields between the atoms (without a sample's shape). Half the change in each element's spin–orbit energy is Cr +0.024, Ir +0.038, Al +0.000, B +0.000. That splits what two elements cause together equally between them, and would add up to the first part if second order were exact.", "Orbital moments are means over a site's atoms, projected on orthogonalised (Löwdin) atomic orbitals, in second variation, and positive where parallel to the atom's spin.", "The anisotropy field 2|K|/M would be 4.6 T and the hardness 4.18, but no field, magnetic hardness or energy product is given as a value, since K's sign isn't settled.", "The dipolar part is summed over the spin density of the run without spin–orbit coupling. It leaves out each atom's field on itself, taking an atom to be all the points that lie nearest to it. With touching spheres as the atoms, it would be +0.000 meV per magnetic atom, in place of −0.001.", "In its projected form, r²SCAN sees the spin density only along the direction that is being tested, so a tilt of the spins away from that direction has no exchange field.", "By the DFT code's own check, second variation's spin–orbit part may be off even in sign, through terms of higher order in the coupling or too coarse a k-mesh.", "The finest k-mesh has 21,600 points. The directions' energies are summed on it by tetrahedra, which have no smearing but converge more slowly with the k-mesh. The density, the spin and orbital moments and the elements' shares have a Gaussian smearing of 0.1 eV. The PAW data and the cutoff, of 627 eV, are the defaults of the DFT code.", "The remaining notes are on the crystal's structure and ground state.", "The magnetic order is undecided, since the lowest states are too close to rank with confidence. DFT often gives a metal weak moments that the real one lacks, so this one's may not be real."]}, "run_times": {"this_property": ["r²SCAN single point (7 atoms, 800 k-points, spin-polarised): 35 s on 4 vCPUs (Intel Xeon).", "NumPy and SciPy, dipolar sum over the spin density: 4 s on 4 vCPUs (Intel Xeon).", "r²SCAN single point with force-theorem magnetic anisotropy, continued from the converged state, 2 runs (7 atoms, 800 k-points, spin-polarised): 3.8 min (6,400-point k-mesh for the non-self-consistent bands) and 9.4 min (21,600-point k-mesh for the non-self-consistent bands) on 4 vCPUs (Intel Xeon).", "Together these used 56 vCPU-minutes."]}}